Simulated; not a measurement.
{"formula": "Ca3Ga4O9", "space_group": "Cmm2", "property": "infrared spectrum", "method": {"name": "r²SCAN, from the harmonic vibrations at Γ and the Born charges", "program": "dft", "known_error": "In our tests of r²SCAN on 200 measured infrared and Raman lines of 41 crystals, half of the frequencies were within 1.6% and nine in ten within 7%, soft ones worst, but no intensity was compared with a measurement."}, "notes": ["By symmetry, the optical modes are 30A2, seen in Raman spectra alone; and 39A1 + 36B1 + 36B2, seen in both Raman and infrared spectra.", "Only a few kinds of bond are examined in naming a mode's motion, so it may also stretch others.", "The lines are at their harmonic, transverse frequencies. Stability away from Γ wasn't calculated. Intensities are areas, averaged over directions and for a mole of the formula as it's written. A relative one has the largest as 100, and is null where symmetry forbids the line. Brackets give the direction of the field that is absorbed. Only the main shares of the kinetic energy are given.", "The remaining notes are on the crystal's structure and ground state.", "The gap in r²SCAN is typically 20 to 30% too narrow, by our tests."], "caution": "Some of these results are doubtful; see the notes after them.", "structure": {"cell": {"a": 14.346, "b": 16.776, "c": 5.309}, "sites": [["Ca", "2a", 0, 0, 0], ["Ca", "4d", 0.2401, 0, 0.0519], ["Ca", "4e", 0, 0.4022, 0.0957], ["Ca", "8f", 0.1295, 0.2097, 0.0381], ["Ga", "4d", 0.3878, 0, 0.6121], ["Ga", "4e", 0, 0.2624, 0.532], ["Ga", "8f", 0.1088, 0.0941, 0.5148], ["Ga", "8f", 0.2005, 0.3346, 0.5649], ["O", "2b", 0, 0.5, 0.7802], ["O", "4c", 0.25, 0.25, 0.761], ["O", "4d", 0.1021, 0, 0.343], ["O", "4d", 0.3914, 0, 0.2728], ["O", "4e", 0, 0.1543, 0.4038], ["O", "4e", 0, 0.2718, 0.869], ["O", "8f", 0.1006, 0.3048, 0.3645], ["O", "8f", 0.1133, 0.0899, 0.8505], ["O", "8f", 0.1697, 0.4149, 0.7782], ["O", "8f", 0.207, 0.1393, 0.3412]], "relaxed_in": "r²SCAN", "starting_structure": "a measured one from the Crystallography Open Database"}, "values": {"infrared_active_lines": 111, "strongest_line_cm-1": 324, "its_intensity_km_per_mol": 546, "total_intensity_km_per_mol": 8997, "highest_polar_longitudinal_frequency_cm-1": 791, "lines": [{"frequency_cm-1": 60, "symmetry": "A2", "relative_intensity": null, "raman_active": true, "kinetic_energy": "Ca 55%, Ga 26%, O 20%"}, {"frequency_cm-1": 72, "symmetry": "B2 (∥ b)", "relative_intensity": 0, "raman_active": true, "kinetic_energy": "Ga 39%, O 35%, Ca 26%"}, {"frequency_cm-1": 82, "symmetry": "B1 (∥ a)", "relative_intensity": 1, "raman_active": true, "kinetic_energy": "Ga 42%, O 37%, Ca 21%"}, {"frequency_cm-1": 88, "symmetry": "B1 (∥ a)", "relative_intensity": 0, "raman_active": true, "kinetic_energy": "Ga 41%, Ca 39%, O 21%"}, {"frequency_cm-1": 88, "symmetry": "A2", "relative_intensity": null, "raman_active": true, "kinetic_energy": "Ga 66%, O 24%"}, {"frequency_cm-1": 89, "symmetry": "B2 (∥ b)", "relative_intensity": 0, "raman_active": true, "kinetic_energy": "Ga 54%, O 26%, Ca 20%"}, {"frequency_cm-1": 92, "symmetry": "A1 (∥ c)", "relative_intensity": 2, "raman_active": true, "kinetic_energy": "Ga 47%, Ca 27%, O 25%"}, {"frequency_cm-1": 98, "symmetry": "A2", "relative_intensity": null, "raman_active": true, "kinetic_energy": "O 38%, Ca 32%, Ga 30%"}, {"frequency_cm-1": 108, "symmetry": "B1 (∥ a)", "relative_intensity": 14, "raman_active": true, "kinetic_energy": "Ca 53%, Ga 25%, O 22%"}, {"frequency_cm-1": 109, "symmetry": "A1 (∥ c)", "relative_intensity": 0, "raman_active": true, "kinetic_energy": "Ga 63%, O 24%"}, {"frequency_cm-1": 113, "symmetry": "A2", "relative_intensity": null, "raman_active": true, "kinetic_energy": "Ga 57%, Ca 24%, O 19%"}, {"frequency_cm-1": 115, "symmetry": "B1 (∥ a)", "relative_intensity": 15, "raman_active": true, "kinetic_energy": "Ca 50%, Ga 32%, O 18%"}, {"frequency_cm-1": 117, "symmetry": "A2", "relative_intensity": null, "raman_active": true, "kinetic_energy": "Ca 42%, Ga 40%, O 18%"}, {"frequency_cm-1": 121, "symmetry": "B1 (∥ a)", "relative_intensity": 2, "raman_active": true, "kinetic_energy": "Ga 44%, O 31%, Ca 25%"}, {"frequency_cm-1": 122, "symmetry": "B2 (∥ b)", "relative_intensity": 15, "raman_active": true, "kinetic_energy": "Ca 43%, Ga 33%, O 24%"}, {"frequency_cm-1": 123, "symmetry": "A1 (∥ c)", "relative_intensity": 0, "raman_active": true, "kinetic_energy": "Ga 57%, O 22%, Ca 21%"}, {"frequency_cm-1": 125, "symmetry": "B2 (∥ b)", "relative_intensity": 0, "raman_active": true, "kinetic_energy": "Ga 43%, Ca 39%, O 18%"}, {"frequency_cm-1": 131, "symmetry": "B2 (∥ b)", "relative_intensity": 0, "raman_active": true, "kinetic_energy": "O 44%, Ga 32%, Ca 23%"}, {"frequency_cm-1": 132, "symmetry": "B1 (∥ a)", "relative_intensity": 2, "raman_active": true, "kinetic_energy": "Ga 44%, Ca 30%, O 26%"}, {"frequency_cm-1": 140, "symmetry": "A1 (∥ c)", "relative_intensity": 0, "raman_active": true, "kinetic_energy": "Ca 65%, O 18%, Ga 17%"}, {"frequency_cm-1": 142, "symmetry": "A2", "relative_intensity": null, "raman_active": true, "kinetic_energy": "Ga 52%, Ca 36%"}, {"frequency_cm-1": 150, "symmetry": "B2 (∥ b)", "relative_intensity": 2, "raman_active": true, "kinetic_energy": "Ca 57%, Ga 29%"}, {"frequency_cm-1": 158, "symmetry": "B1 (∥ a)", "relative_intensity": 4, "raman_active": true, "kinetic_energy": "Ga 41%, Ca 36%, O 23%"}, {"frequency_cm-1": 159, "symmetry": "A1 (∥ c)", "relative_intensity": 0, "raman_active": true, "kinetic_energy": "Ga 54%, O 39%"}, {"frequency_cm-1": 162, "symmetry": "B2 (∥ b)", "relative_intensity": 0, "raman_active": true, "kinetic_energy": "Ca 49%, Ga 36%, O 15%"}, {"frequency_cm-1": 163, "symmetry": "A2", "relative_intensity": null, "raman_active": true, "kinetic_energy": "Ca 58%, Ga 25%, O 17%"}, {"frequency_cm-1": 170, "symmetry": "B2 (∥ b)", "relative_intensity": 4, "raman_active": true, "kinetic_energy": "Ga 47%, Ca 27%, O 25%"}, {"frequency_cm-1": 172, "symmetry": "A2", "relative_intensity": null, "raman_active": true, "kinetic_energy": "Ga 71%, O 24%"}, {"frequency_cm-1": 174, "symmetry": "B1 (∥ a)", "relative_intensity": 1, "raman_active": true, "kinetic_energy": "Ga 35%, Ca 35%, O 30%"}, {"frequency_cm-1": 177, "symmetry": "A2", "relative_intensity": null, "raman_active": true, "kinetic_energy": "Ca 45%, Ga 34%, O 21%"}, {"frequency_cm-1": 179, "symmetry": "A1 (∥ c)", "relative_intensity": 4, "raman_active": true, "kinetic_energy": "Ca 50%, Ga 25%, O 25%"}, {"frequency_cm-1": 180, "symmetry": "A1 (∥ c)", "relative_intensity": 5, "raman_active": true, "kinetic_energy": "Ga 47%, O 29%, Ca 24%"}, {"frequency_cm-1": 182, "symmetry": "B2 (∥ b)", "relative_intensity": 0, "raman_active": true, "kinetic_energy": "Ga 44%, Ca 29%, O 27%"}, {"frequency_cm-1": 182, "symmetry": "B1 (∥ a)", "relative_intensity": 3, "raman_active": true, "kinetic_energy": "Ga 53%, O 28%, Ca 19%"}, {"frequency_cm-1": 184, "symmetry": "A1 (∥ c)", "relative_intensity": 9, "raman_active": true, "kinetic_energy": "Ca 55%, Ga 29%, O 17%"}, {"frequency_cm-1": 185, "symmetry": "B2 (∥ b)", "relative_intensity": 2, "raman_active": true, "kinetic_energy": "Ga 57%, Ca 30%"}, {"frequency_cm-1": 188, "symmetry": "A2", "relative_intensity": null, "raman_active": true, "kinetic_energy": "Ga 57%, O 36%"}, {"frequency_cm-1": 193, "symmetry": "B2 (∥ b)", "relative_intensity": 11, "raman_active": true, "kinetic_energy": "Ca 39%, Ga 35%, O 25%"}, {"frequency_cm-1": 195, "symmetry": "B1 (∥ a)", "relative_intensity": 5, "raman_active": true, "kinetic_energy": "O 38%, Ga 31%, Ca 31%"}, {"frequency_cm-1": 195, "symmetry": "A1 (∥ c)", "relative_intensity": 0, "raman_active": true, "kinetic_energy": "Ga 62%, Ca 25%"}, {"frequency_cm-1": 196, "symmetry": "B1 (∥ a)", "relative_intensity": 7, "raman_active": true, "kinetic_energy": "Ga 68%, O 27%"}, {"frequency_cm-1": 202, "symmetry": "B2 (∥ b)", "relative_intensity": 4, "raman_active": true, "kinetic_energy": "Ga 62%, O 27%"}, {"frequency_cm-1": 205, "symmetry": "A2", "relative_intensity": null, "raman_active": true, "kinetic_energy": "O 74%"}, {"frequency_cm-1": 211, "symmetry": "B1 (∥ a)", "relative_intensity": 3, "raman_active": true, "kinetic_energy": "Ga 51%, O 41%"}, {"frequency_cm-1": 214, "symmetry": "A1 (∥ c)", "relative_intensity": 3, "raman_active": true, "kinetic_energy": "Ga 58%, O 26%, Ca 16%"}, {"frequency_cm-1": 218, "symmetry": "B2 (∥ b)", "relative_intensity": 9, "raman_active": true, "kinetic_energy": "Ga 43%, O 33%, Ca 24%"}, {"frequency_cm-1": 220, "symmetry": "A2", "relative_intensity": null, "raman_active": true, "kinetic_energy": "Ga 49%, O 38%"}, {"frequency_cm-1": 220, "symmetry": "A1 (∥ c)", "relative_intensity": 31, "raman_active": true, "kinetic_energy": "Ga 40%, O 35%, Ca 26%"}, {"frequency_cm-1": 223, "symmetry": "B1 (∥ a)", "relative_intensity": 0, "raman_active": true, "kinetic_energy": "Ca 52%, O 25%, Ga 23%"}, {"frequency_cm-1": 227, "symmetry": "B2 (∥ b)", "relative_intensity": 25, "raman_active": true, "kinetic_energy": "O 41%, Ca 39%, Ga 21%"}, {"frequency_cm-1": 227, "symmetry": "B1 (∥ a)", "relative_intensity": 0, "raman_active": true, "kinetic_energy": "Ga 48%, O 36%, Ca 16%"}, {"frequency_cm-1": 230, "symmetry": "A2", "relative_intensity": null, "raman_active": true, "kinetic_energy": "O 53%, Ga 28%, Ca 19%"}, {"frequency_cm-1": 231, "symmetry": "A1 (∥ c)", "relative_intensity": 0, "raman_active": true, "kinetic_energy": "Ca 47%, O 28%, Ga 25%"}, {"frequency_cm-1": 234, "symmetry": "A2", "relative_intensity": null, "raman_active": true, "kinetic_energy": "O 67%, Ga 24%"}, {"frequency_cm-1": 235, "symmetry": "A1 (∥ c)", "relative_intensity": 4, "raman_active": true, "kinetic_energy": "Ca 58%, O 21%, Ga 21%"}, {"frequency_cm-1": 236, "symmetry": "B2 (∥ b)", "relative_intensity": 33, "raman_active": true, "kinetic_energy": "O 62%, Ga 21%, Ca 18%"}, {"frequency_cm-1": 242, "symmetry": "B1 (∥ a)", "relative_intensity": 52, "raman_active": true, "kinetic_energy": "O 56%, Ca 36%"}, {"frequency_cm-1": 243, "symmetry": "A1 (∥ c)", "relative_intensity": 0, "raman_active": true, "kinetic_energy": "Ca 45%, Ga 31%, O 24%"}, {"frequency_cm-1": 243, "symmetry": "B2 (∥ b)", "relative_intensity": 3, "raman_active": true, "kinetic_energy": "O 63%, Ca 21%, Ga 16%"}, {"frequency_cm-1": 245, "symmetry": "A2", "relative_intensity": null, "raman_active": true, "kinetic_energy": "O 59%, Ga 22%, Ca 18%"}, {"frequency_cm-1": 246, "symmetry": "B1 (∥ a)", "relative_intensity": 6, "raman_active": true, "kinetic_energy": "Ca 45%, O 43%"}, {"frequency_cm-1": 251, "symmetry": "A1 (∥ c)", "relative_intensity": 1, "raman_active": true, "kinetic_energy": "O 42%, Ca 38%, Ga 20%"}, {"frequency_cm-1": 255, "symmetry": "B1 (∥ a)", "relative_intensity": 29, "raman_active": true, "kinetic_energy": "O 40%, Ga 32%, Ca 27%"}, {"frequency_cm-1": 257, "symmetry": "B2 (∥ b)", "relative_intensity": 6, "raman_active": true, "kinetic_energy": "Ca 58%, O 34%"}, {"frequency_cm-1": 263, "symmetry": "A1 (∥ c)", "relative_intensity": 4, "raman_active": true, "kinetic_energy": "O 38%, Ga 34%, Ca 28%"}, {"frequency_cm-1": 271, "symmetry": "A1 (∥ c)", "relative_intensity": 0, "raman_active": true, "kinetic_energy": "O 58%, Ca 32%"}, {"frequency_cm-1": 279, "symmetry": "A1 (∥ c)", "relative_intensity": 17, "raman_active": true, "kinetic_energy": "Ca 46%, O 36%, Ga 18%"}, {"frequency_cm-1": 281, "symmetry": "B2 (∥ b)", "relative_intensity": 1, "raman_active": true, "kinetic_energy": "O 66%, Ca 21%"}, {"frequency_cm-1": 282, "symmetry": "A2", "relative_intensity": null, "raman_active": true, "kinetic_energy": "Ca 45%, O 39%, Ga 16%"}, {"frequency_cm-1": 288, "symmetry": "B1 (∥ a)", "relative_intensity": 34, "raman_active": true, "kinetic_energy": "O 64%, Ca 20%, Ga 16%"}, {"frequency_cm-1": 291, "symmetry": "A1 (∥ c)", "relative_intensity": 40, "raman_active": true, "kinetic_energy": "Ca 52%, O 30%, Ga 18%"}, {"frequency_cm-1": 303, "symmetry": "B1 (∥ a)", "relative_intensity": 25, "raman_active": true, "kinetic_energy": "O 61%, Ca 25%"}, {"frequency_cm-1": 309, "symmetry": "B2 (∥ b)", "relative_intensity": 10, "raman_active": true, "kinetic_energy": "O 76%, Ca 19%"}, {"frequency_cm-1": 311, "symmetry": "B1 (∥ a)", "relative_intensity": 25, "raman_active": true, "kinetic_energy": "Ca 56%, O 28%, Ga 16%"}, {"frequency_cm-1": 324, "symmetry": "B2 (∥ b)", "relative_intensity": 100, "raman_active": true, "kinetic_energy": "O 65%, Ca 28%"}, {"frequency_cm-1": 324, "symmetry": "A1 (∥ c)", "relative_intensity": 0, "raman_active": true, "kinetic_energy": "O 59%, Ca 27%"}, {"frequency_cm-1": 333, "symmetry": "A1 (∥ c)", "relative_intensity": 23, "raman_active": true, "kinetic_energy": "O 71%, Ca 19%"}, {"frequency_cm-1": 333, "symmetry": "A2", "relative_intensity": null, "raman_active": true, "kinetic_energy": "O 41%, Ca 34%, Ga 26%"}, {"frequency_cm-1": 344, "symmetry": "B2 (∥ b)", "relative_intensity": 67, "raman_active": true, "kinetic_energy": "O 66%, Ga 19%"}, {"frequency_cm-1": 349, "symmetry": "B1 (∥ a)", "relative_intensity": 63, "raman_active": true, "kinetic_energy": "O 85%"}, {"frequency_cm-1": 350, "symmetry": "A1 (∥ c)", "relative_intensity": 0, "raman_active": true, "kinetic_energy": "O 60%, Ga 20%, Ca 20%"}, {"frequency_cm-1": 351, "symmetry": "A2", "relative_intensity": null, "raman_active": true, "kinetic_energy": "O 77%"}, {"frequency_cm-1": 359, "symmetry": "B2 (∥ b)", "relative_intensity": 18, "raman_active": true, "kinetic_energy": "O 73%"}, {"frequency_cm-1": 361, "symmetry": "A2", "relative_intensity": null, "raman_active": true, "kinetic_energy": "O 67%, Ga 24%"}, {"frequency_cm-1": 373, "symmetry": "B1 (∥ a)", "relative_intensity": 8, "raman_active": true, "kinetic_energy": "O 88%"}, {"frequency_cm-1": 382, "symmetry": "B2 (∥ b)", "relative_intensity": 3, "raman_active": true, "kinetic_energy": "O 75%, Ga 21%"}, {"frequency_cm-1": 383, "symmetry": "A1 (∥ c)", "relative_intensity": 0, "raman_active": true, "kinetic_energy": "O 73%, Ga 19%"}, {"frequency_cm-1": 403, "symmetry": "A2", "relative_intensity": null, "raman_active": true, "kinetic_energy": "O 86%"}, {"frequency_cm-1": 410, "symmetry": "A1 (∥ c)", "relative_intensity": 0, "raman_active": true, "kinetic_energy": "O 78%"}, {"frequency_cm-1": 411, "symmetry": "B1 (∥ a)", "relative_intensity": 2, "raman_active": true, "kinetic_energy": "O 76%"}, {"frequency_cm-1": 419, "symmetry": "A1 (∥ c)", "relative_intensity": 0, "raman_active": true, "kinetic_energy": "O 79%, Ga 18%"}, {"frequency_cm-1": 423, "symmetry": "B2 (∥ b)", "relative_intensity": 3, "raman_active": true, "kinetic_energy": "O 86%"}, {"frequency_cm-1": 429, "symmetry": "B2 (∥ b)", "relative_intensity": 0, "raman_active": true, "kinetic_energy": "O 79%"}, {"frequency_cm-1": 433, "symmetry": "B1 (∥ a)", "relative_intensity": 0, "raman_active": true, "kinetic_energy": "O 88%"}, {"frequency_cm-1": 454, "symmetry": "A1 (∥ c)", "relative_intensity": 0, "raman_active": true, "kinetic_energy": "O 91%"}, {"frequency_cm-1": 481, "symmetry": "A2", "relative_intensity": null, "raman_active": true, "kinetic_energy": "O 85%", "motion": "stretches Ga–O"}, {"frequency_cm-1": 486, "symmetry": "A1 (∥ c)", "relative_intensity": 20, "raman_active": true, "kinetic_energy": "O 87%", "motion": "stretches Ga–O"}, {"frequency_cm-1": 493, "symmetry": "B2 (∥ b)", "relative_intensity": 14, "raman_active": true, "kinetic_energy": "O 83%, Ga 17%", "motion": "stretches Ga–O"}, {"frequency_cm-1": 502, "symmetry": "B1 (∥ a)", "relative_intensity": 51, "raman_active": true, "kinetic_energy": "O 80%, Ga 20%", "motion": "stretches Ga–O"}, {"frequency_cm-1": 504, "symmetry": "A2", "relative_intensity": null, "raman_active": true, "kinetic_energy": "O 86%", "motion": "stretches Ga–O"}, {"frequency_cm-1": 508, "symmetry": "A1 (∥ c)", "relative_intensity": 18, "raman_active": true, "kinetic_energy": "O 80%, Ga 20%", "motion": "stretches Ga–O"}, {"frequency_cm-1": 508, "symmetry": "B1 (∥ a)", "relative_intensity": 3, "raman_active": true, "kinetic_energy": "O 87%", "motion": "stretches Ga–O"}, {"frequency_cm-1": 510, "symmetry": "A2", "relative_intensity": null, "raman_active": true, "kinetic_energy": "O 79%, Ga 21%", "motion": "stretches Ga–O"}, {"frequency_cm-1": 515, "symmetry": "B2 (∥ b)", "relative_intensity": 0, "raman_active": true, "kinetic_energy": "O 79%, Ga 21%", "motion": "stretches Ga–O"}, {"frequency_cm-1": 517, "symmetry": "A1 (∥ c)", "relative_intensity": 19, "raman_active": true, "kinetic_energy": "O 77%, Ga 22%", "motion": "stretches Ga–O"}, {"frequency_cm-1": 519, "symmetry": "B1 (∥ a)", "relative_intensity": 61, "raman_active": true, "kinetic_energy": "O 85%", "motion": "stretches Ga–O"}, {"frequency_cm-1": 526, "symmetry": "A2", "relative_intensity": null, "raman_active": true, "kinetic_energy": "O 89%", "motion": "stretches Ga–O"}, {"frequency_cm-1": 526, "symmetry": "A1 (∥ c)", "relative_intensity": 4, "raman_active": true, "kinetic_energy": "O 84%, Ga 15%", "motion": "stretches Ga–O"}, {"frequency_cm-1": 530, "symmetry": "B1 (∥ a)", "relative_intensity": 11, "raman_active": true, "kinetic_energy": "O 78%, Ga 21%", "motion": "stretches Ga–O"}, {"frequency_cm-1": 530, "symmetry": "B2 (∥ b)", "relative_intensity": 77, "raman_active": true, "kinetic_energy": "O 90%", "motion": "stretches Ga–O"}, {"frequency_cm-1": 534, "symmetry": "A1 (∥ c)", "relative_intensity": 66, "raman_active": true, "kinetic_energy": "O 79%, Ga 20%", "motion": "stretches Ga–O"}, {"frequency_cm-1": 552, "symmetry": "B2 (∥ b)", "relative_intensity": 5, "raman_active": true, "kinetic_energy": "O 83%, Ga 16%", "motion": "stretches Ga–O"}, {"frequency_cm-1": 556, "symmetry": "B1 (∥ a)", "relative_intensity": 1, "raman_active": true, "kinetic_energy": "O 83%, Ga 16%", "motion": "stretches Ga–O"}, {"frequency_cm-1": 557, "symmetry": "A1 (∥ c)", "relative_intensity": 73, "raman_active": true, "kinetic_energy": "O 83%, Ga 16%", "motion": "stretches Ga–O"}, {"frequency_cm-1": 561, "symmetry": "A2", "relative_intensity": null, "raman_active": true, "kinetic_energy": "O 86%", "motion": "stretches Ga–O"}, {"frequency_cm-1": 581, "symmetry": "A1 (∥ c)", "relative_intensity": 38, "raman_active": true, "kinetic_energy": "O 84%", "motion": "stretches Ga–O"}, {"frequency_cm-1": 584, "symmetry": "B2 (∥ b)", "relative_intensity": 93, "raman_active": true, "kinetic_energy": "O 87%", "motion": "stretches Ga–O"}, {"frequency_cm-1": 600, "symmetry": "B1 (∥ a)", "relative_intensity": 30, "raman_active": true, "kinetic_energy": "O 88%", "motion": "stretches Ga–O"}, {"frequency_cm-1": 637, "symmetry": "A2", "relative_intensity": null, "raman_active": true, "kinetic_energy": "O 87%", "motion": "stretches Ga–O"}, {"frequency_cm-1": 655, "symmetry": "B1 (∥ a)", "relative_intensity": 0, "raman_active": true, "kinetic_energy": "O 88%", "motion": "stretches Ga–O"}, {"frequency_cm-1": 661, "symmetry": "B2 (∥ b)", "relative_intensity": 1, "raman_active": true, "kinetic_energy": "O 87%", "motion": "stretches Ga–O"}, {"frequency_cm-1": 662, "symmetry": "B1 (∥ a)", "relative_intensity": 33, "raman_active": true, "kinetic_energy": "O 89%", "motion": "stretches Ga–O"}, {"frequency_cm-1": 666, "symmetry": "A1 (∥ c)", "relative_intensity": 51, "raman_active": true, "kinetic_energy": "O 89%", "motion": "stretches Ga–O"}, {"frequency_cm-1": 669, "symmetry": "A2", "relative_intensity": null, "raman_active": true, "kinetic_energy": "O 88%", "motion": "stretches Ga–O"}, {"frequency_cm-1": 672, "symmetry": "B2 (∥ b)", "relative_intensity": 2, "raman_active": true, "kinetic_energy": "O 89%", "motion": "stretches Ga–O"}, {"frequency_cm-1": 675, "symmetry": "A1 (∥ c)", "relative_intensity": 5, "raman_active": true, "kinetic_energy": "O 90%", "motion": "stretches Ga–O"}, {"frequency_cm-1": 684, "symmetry": "A2", "relative_intensity": null, "raman_active": true, "kinetic_energy": "O 89%", "motion": "stretches Ga–O"}, {"frequency_cm-1": 685, "symmetry": "B1 (∥ a)", "relative_intensity": 68, "raman_active": true, "kinetic_energy": "O 89%", "motion": "stretches Ga–O"}, {"frequency_cm-1": 688, "symmetry": "B2 (∥ b)", "relative_intensity": 5, "raman_active": true, "kinetic_energy": "O 89%", "motion": "stretches Ga–O"}, {"frequency_cm-1": 689, "symmetry": "B1 (∥ a)", "relative_intensity": 0, "raman_active": true, "kinetic_energy": "O 90%", "motion": "stretches Ga–O"}, {"frequency_cm-1": 698, "symmetry": "A1 (∥ c)", "relative_intensity": 28, "raman_active": true, "kinetic_energy": "O 89%", "motion": "stretches Ga–O"}, {"frequency_cm-1": 701, "symmetry": "A1 (∥ c)", "relative_intensity": 41, "raman_active": true, "kinetic_energy": "O 88%", "motion": "stretches Ga–O"}, {"frequency_cm-1": 709, "symmetry": "B2 (∥ b)", "relative_intensity": 36, "raman_active": true, "kinetic_energy": "O 91%", "motion": "stretches Ga–O"}, {"frequency_cm-1": 727, "symmetry": "B1 (∥ a)", "relative_intensity": 0, "raman_active": true, "kinetic_energy": "O 93%", "motion": "stretches Ga–O"}, {"frequency_cm-1": 736, "symmetry": "B2 (∥ b)", "relative_intensity": 0, "raman_active": true, "kinetic_energy": "O 94%", "motion": "stretches Ga–O"}, {"frequency_cm-1": 743, "symmetry": "A1 (∥ c)", "relative_intensity": 4, "raman_active": true, "kinetic_energy": "O 90%", "motion": "stretches Ga–O"}, {"frequency_cm-1": 743, "symmetry": "A2", "relative_intensity": null, "raman_active": true, "kinetic_energy": "O 90%", "motion": "stretches Ga–O"}, {"frequency_cm-1": 753, "symmetry": "A1 (∥ c)", "relative_intensity": 2, "raman_active": true, "kinetic_energy": "O 93%", "motion": "stretches Ga–O"}, {"frequency_cm-1": 762, "symmetry": "A2", "relative_intensity": null, "raman_active": true, "kinetic_energy": "O 92%", "motion": "stretches Ga–O"}, {"frequency_cm-1": 784, "symmetry": "B1 (∥ a)", "relative_intensity": 3, "raman_active": true, "kinetic_energy": "O 92%", "motion": "stretches Ga–O"}, {"frequency_cm-1": 784, "symmetry": "B2 (∥ b)", "relative_intensity": 12, "raman_active": true, "kinetic_energy": "O 90%", "motion": "stretches Ga–O"}]}, "ground_state": {"method": "r²SCAN", "program": "dft", "energy_above_hull_meV_per_atom": 0, "magnetic_order": "none"}, "notes_on_the_results": {"notes": ["The second strongest line, at 584 cm⁻¹, is 93% as strong as the strongest, so a small error could make them change places.", "The Born charges, as means over directions and each element's atoms, are 2.42 for Ca, 2.61 for Ga and −1.97 for O. A line's dipole needn't follow from the mean Born charges, since their principal values run from −2.52 to −1.49 for O."]}, "run_times": {"this_property": ["r²SCAN DFPT Γ-point phonons, permittivity and Born charges with their ground state (48 atoms, 16 k-points, further k-points of its own for the field's response): 6.8 min on 16 vCPUs (AMD EPYC)."]}}